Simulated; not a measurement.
{"formula": "La2PtCuGe2", "space_group": "P-6m2", "property": "electric field gradients and quadrupole couplings", "method": {"name": "r²SCAN", "program": "dft", "known_error": "These runs use's own PAW data, which differ from the ground state's."}, "notes": ["The gradients are for atoms at rest. Vzz is the tensor's principal value of largest size. A coupling is the size of eQVzz/h, for the isotope's tabulated quadrupole moment Q (Stone, IAEA, INDC(NDS)-0833, 2021). A site's number counts its element's sites in the structure's order.", "Spin–orbit coupling is left out, which can move the gradients at and beside Pt. In our tests it moved some heavy elements' by next to nothing, and Bi's in Bi₂Se₃ by over half.", "We haven't compared a gradient at Pt with measurement, so the known error doesn't cover it."], "caution": "Some of these results are doubtful; see the notes after them.", "structure": {"cell": {"a": 4.3, "c": 8.505}, "sites": [["La", "2g", 0, 0, 0.2476], ["Pt", "1c", "1/3", "2/3", 0], ["Cu", "1f", "2/3", "1/3", 0.5], ["Ge", "1d", "1/3", "2/3", 0.5], ["Ge", "1e", "2/3", "1/3", 0]], "relaxed_in": "r²SCAN", "starting_structure": "a calculated one from the Open Quantum Materials Database"}, "values": {"sites": {"La": {"Vzz_1e21_V_per_m2": -5.07, "asymmetry": 0.0, "isotope": "139La", "quadrupole_coupling_size_MHz": 25.2, "highest_NQR_line_MHz": 5.41}, "Pt": {"Vzz_1e21_V_per_m2": 34.5, "asymmetry": 0.0, "Vzz_axis": "along c"}, "Cu": {"Vzz_1e21_V_per_m2": 6.27, "asymmetry": 0.0, "isotope": "63Cu", "quadrupole_coupling_size_MHz": 33.3, "highest_NQR_line_MHz": 16.7}, "Ge1": {"Vzz_1e21_V_per_m2": -4.77, "asymmetry": 0.0, "isotope": "73Ge", "quadrupole_coupling_size_MHz": 22.6, "highest_NQR_line_MHz": 3.77}, "Ge2": {"Vzz_1e21_V_per_m2": -1.31, "asymmetry": 0.0, "isotope": "73Ge", "quadrupole_coupling_size_MHz": 6.23, "highest_NQR_line_MHz": 1.04}}}, "ground_state": {"method": "r²SCAN", "program": "dft", "energy_above_hull_meV_per_atom": 18, "magnetic_order": "none"}, "notes_on_the_results": {"notes": ["By Löwdin's projections in the DFT code, Pt's d orbitals hold 8.99 electrons, and dxy + dx²−y² − (dxz + dyz)/2 − dz² is −0.13, with z along the axis of Vzz. These counts move charge from anions to cations, so they compare only between sites with like neighbours, and to about 0.03 electron. A positive imbalance makes Vzz more positive, but uneven p orbitals, which aren't counted, often outweigh it.", "The gradient at Pt is what is left of large parts that cancel.", "At La, Cu, Ge1 and Ge2, a coarser mesh of k-points may change the gradient by up to a quarter, or by 0.04 × 10²¹ V/m² where it is small."]}, "run_times": {"this_property": ["r²SCAN single point with electric field gradients (6 atoms, 3,610 k-points): 3.1 min on 4 vCPUs (Intel Xeon).", "r²SCAN single point with electric field gradients on a coarser k-mesh as a check (6 atoms, 1,800 k-points): 58 s on 4 vCPUs (Intel Xeon).", "r²SCAN single point (6 atoms, 864 k-points): 25 s on 4 vCPUs (AMD EPYC).", "Together these used 18 vCPU-minutes."]}}